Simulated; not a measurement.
{"formula": "Ca2RhPt3As4", "space_group": "P-4m2", "property": "Bader charges", "method": {"name": "r²SCAN, with Bader's analysis of the density", "program": "our DFT code", "known_error": "In our tests on over 100 crystals, our DFT code's and VASP's mean charges of an element differed by 0.01 e in the median, and by about 0.3 e at most, in perchlorates, where our DFT code's match a calculation with all the electrons."}, "notes": ["Sites are numbered by element in the order of the structure's list, and are given only where an element's atoms differ by 0.05 e or more.", "A Bader charge is not an oxidation state: in a salt it's usually smaller, and in an alloy it also counts how the atoms share the space.", "Our own script averages the atoms' charges, and gives any maximum of the density on a bond between two like atoms of a non-metal or metalloid to those atoms.", "Electrons between the atoms, as in an electride, count as an atom's unless the density has a maximum there.", "The values leave out spin–orbit coupling."], "values": {"mean_charges_e": {"Ca": 1.47, "Rh": -0.32, "Pt": -0.8, "As": -0.06}, "charges_of_unlike_sites_e": {"Pt1": -0.68, "Pt2": -0.85, "As1": 0.02, "As2": 0.01, "As3": -0.13}, "mean_basin_volumes_Å3": {"Ca": 13.7, "Rh": 19.5, "Pt": 22.9, "As": 18.3}}, "structure": {"cell": {"a": 4.346, "c": 10.015}, "sites": [["Ca", "2g", 0, 0.5, 0.2506], ["Rh", "1a", 0, 0, 0], ["Pt", "1b", 0.5, 0.5, 0], ["Pt", "2g", 0, 0.5, 0.6278], ["As", "1c", 0.5, 0.5, 0.5], ["As", "1d", 0, 0, 0.5], ["As", "2g", 0, 0.5, 0.8706]], "relaxed_in": "r²SCAN", "starting_structure": "a calculated one from the Alexandria database"}, "ground_state": {"method": "r²SCAN", "program": "our DFT code", "energy_above_hull_meV_per_atom": 125, "magnetic_order": "none"}, "run_times": {"this_property": ["Our DFT code, r²SCAN single point with Bader charges (10 atoms, 486 k-points): 32 s on 4 vCPUs (AMD EPYC)."]}}